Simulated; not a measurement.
{"formula": "Bi3GaS6", "space_group": "Cmc2_1", "property": "relaxed structure and formation energy", "method": {"name": "r²SCAN+rVV10", "program": "dft", "known_error": "On compounds with a large volume per atom in our tests, it missed measured formation enthalpies by 0.06 eV per atom and volumes by 1.7% on average. Its competing phases and elements may have used one too. Put on one zero, their energies agreed within 0.13 meV per atom in nine of ten, but about one magnetic run in fifty ended in another state."}, "notes": ["A learned potential took the relaxation's first steps, and DFT finished it. No distortion of lower symmetry was looked for, except any that an order of spins or orbitals brings, so the crystal may be unstable against one.", "The values with spin–orbit coupling rest on a further run, with no atom moved. All the others leave it out. In our tests on four compounds of Pb, formation energies lay 0.12 eV per atom below measured enthalpies on average without the coupling, and 0.03 below with it.", "The hull is built from a list of measured and predicted phases of these elements, in the same method. Most of those were relaxed by a learned potential and then loosely by DFT, which in a few left the potential's cell as it was.", "Without spin–orbit coupling, which lowers free atoms of Tl, Pb, Bi and Po, the cohesive energy is too high.", "A label such as Bi1 counts that element's sites, in the structure's order.", "Our list of phases has no other structure of this formula, so none was compared.", "Without spin–orbit coupling, the gap in r²SCAN+rVV10 of a compound of Pb, Bi or Po can be far wider than the real one, as it is in PbTe and Bi₂Te₃.", "With spin–orbit coupling a gap in r²SCAN+rVV10 is usually too narrow, so it needn't be nearer the real one than the gap without."], "values": {"formation_energy_eV_per_atom": -0.51, "energy_above_hull_meV_per_atom": 34, "cohesive_energy_eV_per_atom": 3.42, "band_gap_eV": 1.72, "gap_is_direct": false, "least_direct_gap_eV": 1.9, "density_g_per_cm3": 6.05, "volume_Å3_per_atom": 24.41, "magnetic_order": "none", "formation_energy_with_spin_orbit_eV_per_atom": -0.406, "band_gap_with_spin_orbit_eV": 1.21, "least_direct_gap_with_spin_orbit_eV": 1.28, "dimensions_of_bonding": 3, "is_polar": true, "nearest_neighbours_Å": {"Ga–S": 2.24, "Bi–S": 2.71}, "neighbours": {"Bi1 and Bi2": "7 S at 2.71 to 3.12 Å", "Ga": "4 S (1 at 2.24, 1 at 2.28 and 2 at 2.30 Å) [GaS₄ tetrahedron, angles 100 to 122°]", "S1 and S4": "1 Ga at 2.24 to 2.30 Å and 3 Bi at 2.80 to 3.01 Å", "S2": "1 Ga at 2.28 Å and 4 Bi (2 at 3.00 and 2 at 3.12 Å)", "S3": "4 Bi at 2.71 to 2.86 Å"}, "shortest_distances_of_other_pairs_Å": {"Bi–Ga": 3.71}, "lowest_mixture_of_other_formulas": [{"formula": "Bi2S3", "space_group": "Pnma", "share_of_atoms": 0.75, "formation_energy_eV_per_atom": -0.454, "structure_is_from": "the Materials Project"}, {"formula": "Ga2S3", "space_group": "Cc", "share_of_atoms": 0.25, "formation_energy_eV_per_atom": -0.816, "structure_is_from": "the Materials Project"}], "energy_above_that_mixture_meV_per_atom": 34}, "structure": {"cell": {"a": 10.984, "b": 13.597, "c": 6.538}, "sites": [["Bi", "4a", 0, 0.1019, 0], ["Bi", "8b", 0.1861, 0.3959, 0.0706], ["Ga", "4a", 0, 0.3022, 0.6146], ["S", "4a", 0, 0.2798, 0.2744], ["S", "4a", 0, 0.4553, 0.7572], ["S", "8b", 0.1608, 0.028, 0.2877], ["S", "8b", 0.1639, 0.2353, 0.7826]], "relaxed_in": "r²SCAN+rVV10", "before_relaxation": {"source": "a calculated one from the Alexandria database", "space_group": "Cmc2_1", "cell": {"a": 11.115, "b": 13.839, "c": 6.589}, "sites": [["Bi", "4a", 0, 0.1019, 0], ["Bi", "8b", 0.1858, 0.3937, 0.0592], ["Ga", "4a", 0, 0.3032, 0.611], ["S", "4a", 0, 0.2825, 0.2689], ["S", "4a", 0, 0.4545, 0.7577], ["S", "8b", 0.1606, 0.0238, 0.2836], ["S", "8b", 0.1626, 0.2351, 0.7788]]}}, "notes_on_the_results": {"notes": ["Through its 7 S, Bi1 shares edges with 8 Bi and 1 Ga, and corners with 2 Bi and 1 Ga. Through its 7 S, Bi2 shares a face with 1 Bi, edges with 5 Bi and 1 Ga, and corners with 5 Bi and 3 Ga. Through its 4 S, Ga shares edges with 3 Bi, and corners with 7 Bi.", "The formation energy is relative to rhombohedral Bi, α-Ga and orthorhombic S₈.", "The relaxed crystal is itself among the listed phases, one from Alexandria.", "No moments survive from a start with parallel spins.", "The band gap is indirect, from the zone-boundary point k = (0, 1, 0) to a point near k = (0, 0, 0.43). The least direct gap lies at the zone-boundary point k = (0, 1, 0). Here k is in the reciprocal axes of the conventional cell."]}, "run_times": {"relaxation_and_ground_state": ["The learned potential PET-MAD, first guess at the structure, which DFT may not use (20 atoms): 11 s on 4 vCPUs (Intel Xeon).", "r²SCAN+rVV10 single point, 2 runs (20 atoms): 16 s (3×3×3 k-mesh) and 32 s (24 k-points, spin-polarised) on 4 vCPUs (AMD EPYC).", "r²SCAN+rVV10 single point (20 atoms, 90 k-points): 13 s on 16 vCPUs (AMD EPYC).", "r²SCAN+rVV10 relaxation (20 atoms, 24 k-points, 6 steps): 14 s on 16 vCPUs (AMD EPYC).", "r²SCAN+rVV10 single point with band energies, 2 runs (20 atoms, 24 k-points): 16 s (bands at 36 k-points) and 26 s (bands at 50 k-points) on 16 vCPUs (AMD EPYC).", "r²SCAN+rVV10 single point with band energies (20 atoms, 24 k-points, bands at 7 k-points): 22 s on 4 vCPUs (AMD EPYC).", "r²SCAN+rVV10+SOC single point with band energies, 2 runs (20 atoms, 3×3×3 k-mesh): 37 s (with a search for the band edges over many further k-points) and 39 s (bands at 11 k-points) on 16 vCPUs (AMD EPYC).", "Together these used 44 vCPU-minutes."]}}